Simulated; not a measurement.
{"fragment": "TiCpNCl", "formula": "TiC5H5NCl", "abbreviations": {"Cp": "cyclopentadienyl, C5H5"}, "face": "TiN(100)", "about": "Part of a network of reactions for the thermal atomic layer deposition of TiN on itself. The slab was cut from the crystal at rev-vdW-DF2's lattice (a = 4.230 Å), and is 6.4 Å thick, with its lowest 50% of atoms held and N and Ti outermost. In rev-vdW-DF2 it had the lowest surface energy of 6 endings with the film's own formula, of 6 low-index faces that aren't polar, each in its smallest cell. In rev-vdW-DF2's tests of this slab with Cl, CO and an adatom, a finer k-mesh than the energies' moved an energy of adsorption by up to 0.03 eV (1.4%), a wider cell (where the site was the same) by 0.010 eV (0.5%), and more held layers by 0.12 eV (6.2%), where the percentages are of those energies' mean size. Its low work function can bring the program's warning of density in the vacuum, but 7.5 Å more vacuum moved the energies of NH₃, NH₂ and Br by under 0.001 eV (0.1% of their binding). Vibrations are taken on a rigid slab, so by the reduced mass the stretch of a bond to one of its N, other than H's, can be a quarter or more too low.", "method": "Plane-wave PAW DFT. rev-vdW-DF2 made the structures and vibrations, from starts that learned potentials proposed, and r²SCAN+rVV10, optB88-vdW and RPBE are single points on those structures. optB88-vdW is close kin to rev-vdW-DF2, so their agreement shows little, and RPBE has no dispersion, so it binds large fragments too weakly. A star marks what is adsorbed. Each fragment is alone in its cell on a clean face, where a film that grows is crowded and rough. Energies are electronic, with no zero-point energy unless they say so. The slab is Ti48N48, with its lowest 48 atoms held, in a cell of 1.07 nm² by 25 Å, with a dipole correction. Its k-mesh is 2×2 shifted for structures and 3×3 for energies, which are extrapolated from a Gaussian smearing of 0.2 eV. Each energy had a search for lower electronic states. rev-vdW-DF2's also tested for a magnet, and the other methods have spin only where it found one. Free molecules and solids were relaxed in rev-vdW-DF2 too, in cells and meshes of their own, and each method has one cutoff for them and the slab. Atoms count as bonded within 1.22 times the sum of their covalent radii plus 0.1 Å, and hollows of different stacking aren't told apart. Wavenumbers are with the slab held still, so by the reduced mass the stretch of a bond to one of its atoms is too low, by up to about half where that atom is much the lighter.", "search": "The learned potential PET-MAD relaxed 112 starts, which were made by docking it at random sites. It then tried 96 changes to the lowest. Another learned potential relaxed 144 more starts. DFT relaxed 2 of the proposed structures.", "known_errors": ["Against 9 binding energies of H, O and small molecules on Ru, Rh and Ir, derived from measurements, the mean absolute error was 0.33 eV (29% of the mean size) in rev-vdW-DF2, 0.49 (43%) in r²SCAN+rVV10, 0.33 (29%) in optB88-vdW and 0.29 (25%) in RPBE. In rev-vdW-DF2, all of them were too strong. RPBE's error is mostly that of NH₃ and two alkanes, which it binds too weakly or not at all. In rev-vdW-DF2, 7 differences between them of over 0.2 eV (0.61 on average) were 25% off, and 100% had the right sign. So rev-vdW-DF2 missed our pass mark (0.2 eV and 25%, with differences under 50% off and 85% right in sign). Trends between faces are barely tested. No measured case had a halogen, a precursor or a large ligand, or was on Mo or a compound.", "In all 26 whole reactions that were checked against tabulated enthalpies (of metal halides, carbonyls and RuO₄), all four methods put the way from the gaseous precursor to the film too far uphill, by a mean 1.6 to 1.9 eV a molecule (47% to 57% of the mean size). Their spread doesn't show this error, and how it's shared among the steps is unknown.", "A random 75 early fragments were searched again, about three times as hard and from another seed. In rev-vdW-DF2 that found a state over 0.1 eV lower (3% of a mean formation energy) in 6 of them, by at most 0.8 eV. The larger ones among them had had about 50 to 65 starts on PET-MAD, where later ones have 112."], "first_starts_that_became_something_else_on_PET-MAD": {"TiH(cyclo[CCHCHCHCH])NCl*": 2, "Ti([CH]1[CH][CH]2[CH][N]2[CH]1)Cl*": 1}, "formation_energy_eV": {"reaction": "Ti(solid) + 5 CH4(g) + HCl(g) + NH3(g) → TiCpNCl* + 9.5 H2(g)", "rev-vdW-DF2": 1.76, "r²SCAN+rVV10": 2.0, "optB88-vdW": 1.36, "RPBE": 3.93, "range": "2.57 eV, 114% of their mean size (0.64 eV without RPBE)", "signs": "agree"}, "in_rev-vdW-DF2": {"bonded": "Ti to 1 N and 4 Ti; Cl to 1 Ti; N to 1 Ti", "bonds_to_the_slab_Å": {"Ti1–N(s)": [2.06], "Ti1–Ti(s)": [2.78, 3.06, 3.22, 3.35], "Cl12–Ti(s)": [2.54], "N13–Ti(s)": [1.84]}, "own_bonds_Å": {"Ti1–C2": 2.38, "Ti1–C4": 2.38, "C2–C4": 1.42, "Ti1–C6": 2.47, "C4–C6": 1.44, "Ti1–C8": 2.48, "C6–C8": 1.41, "Ti1–C10": 2.41, "C2–C10": 1.42, "C8–C10": 1.42, "Ti1–Cl12": 2.38, "Ti1–N13": 1.76}, "bader_charge_e": -0.66, "bader_charges_e": {"Ti1": 1.72, "C2": -0.11, "C4": -0.22, "C6": -0.17, "C8": -0.11, "C10": -0.13, "Cl12": -0.68, "N13": -1.16}, "work_function_eV": {"clean": 3.17, "with_it": 3.71}, "d_band_centre_of_the_bonded_atoms_when_clean_eV": 0.79, "largest_move_of_a_slab_atom_Å": 0.37, "wavenumbers_cm-1": "45 82 89 102 119 175 179 197 249 261 275 346 384 597 601 611 756 775 785 797 826 831 873 885 977 1002 1041 1053 1116 1233 1342 1351 1414 1428 3063 3110 3135 3148 3157", "structure_Å": "Ti1 0.00 0.00 2.17; C2 0.32 -1.74 3.76; H3 -0.52 -2.42 3.91; C4 1.33 -1.88 2.78; H5 1.50 -2.77 2.17; C6 2.23 -0.76 2.92; H7 3.15 -0.61 2.36; C8 1.73 0.06 3.95; H9 2.16 1.01 4.27; C10 0.55 -0.53 4.46; H11 -0.09 -0.12 5.24; Cl12 -0.15 2.35 2.49; N13 -1.70 -0.44 2.04; Ti(s) -0.16 2.11 -0.04; Ti(s) -1.90 -0.48 0.21; Ti(s) 0.69 -2.17 -0.11; Ti(s) 2.40 0.39 -0.14; N(s) 0.28 -0.03 0.13"}, "run_times": ["a search for a fragment's poses with the learned potential PET-MAD (109 atoms): 657 s on 16 vCPUs (Intel Xeon).", "relaxations with a learned potential, and not DFT (109 atoms): 26 s on one shared H100.", "rev-vdW-DF2 relaxation of a slab, 3 runs (96 to 109 atoms): 72 to 690 s each on 16 vCPUs (AMD EPYC, Intel Xeon).", "rev-vdW-DF2 single point on a slab, with a search for lower electronic states, 3 runs (96 to 109 atoms): 53 to 820 s each on 16 vCPUs (AMD EPYC, Intel Xeon).", "r²SCAN+rVV10 single point on a slab, with a search for lower electronic states, 2 runs (96 to 109 atoms): 141 to 286 s each on 16 vCPUs (AMD EPYC, Intel Xeon).", "optB88-vdW single point on a slab, with a search for lower electronic states, 2 runs (96 to 109 atoms): 53 to 198 s each on 16 vCPUs (AMD EPYC, Intel Xeon).", "RPBE single point on a slab, with a search for lower electronic states, 2 runs (96 to 109 atoms): 125 to 175 s each on 16 vCPUs (Intel Xeon).", "rev-vdW-DF2 force constants of an adsorbate by finite differences in the DFT code, 3 runs (109 atoms): 431 to 515 s each on 16 vCPUs (AMD EPYC, Intel Xeon)."]}